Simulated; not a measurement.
{"formula": "CaHPO4", "space_group": "P1", "property": "Seebeck coefficient against doping and temperature", "of": {"carriers": "electrons"}, "method": {"name": "Boltzmann equation at a constant relaxation time, on r²SCAN's bands with spin–orbit coupling", "program": "The DFT code and BoltzTraP2 26.3.1", "known_error": "In our only tests with gaps over 1 eV in r²SCAN, on three oxides and TiCoSb, whose gaps reach 2.2 eV, it fell short of all 14 measured coefficients, typically by a third."}, "notes": ["BoltzTraP2 interpolated the bands from 131 k-points that symmetry leaves distinct, and misses further points near the edges by about 1 meV.", "Each mass is that of one parabolic band with as many electrons and the same conductivity or Seebeck coefficient.", "The values without an axis are for grains of all orientations side by side. In so low a symmetry the axes are the conductivity's principal ones, which are found anew at each doping and temperature.", "While one sign of carrier conducts, the coefficient depends on how the relaxation time changes with energy, and not on its length. The second set of values has scattering in proportion to the density of states, which in doped crystals missed measurements by more, nearly always falling short, and sometimes had the wrong sign.", "The highest power factor is sought among the dopings of 10¹⁷ to 10²¹ per cm³ that give the coefficient the carriers' own sign, and leave the Fermi level within 0.5 eV of the gap.", "Doping only moves the Fermi level in the static crystal's bands, which is crude at 10²¹ per cm³. Phonon drag and polarons are left out, and whether the crystal can be so doped or so heated isn't calculated.", "The remaining notes are on the crystal's structure and ground state.", "The gap in r²SCAN is typically 20 to 30% too narrow, by our tests."], "caution": "Some of these results are doubtful; see the notes after them.", "values": {"net_doping_per_cm3": [1e+18, 1e+19, 1e+20, 1e+21], "seebeck_coefficient_microvolt_per_K": {"300 K": [-412, -221, -73, null], "600 K": [-503, -307, -132, null], "900 K": [-557, -360, -174, null]}, "seebeck_coefficient_with_scattering_by_density_of_states_microvolt_per_K": {"300 K": [-363, -177, -47, null], "600 K": [-453, -259, -92, null], "900 K": [-505, -309, -129, null]}, "seebeck_coefficient_by_axis_microvolt_per_K": {"best conducting": {"300 K": [-413, -221, -73, null], "600 K": [-503, -307, -132, null], "900 K": [-557, -360, -175, null]}, "second": {"300 K": [-412, -221, -73, null], "600 K": [-503, -307, -131, null], "900 K": [-557, -360, -174, null]}, "third": {"300 K": [-412, -221, -73, null], "600 K": [-503, -307, -132, null], "900 K": [-557, -360, -174, null]}}, "conductivity_over_relaxation_time_1e18_per_ohm_m_s": {"300 K": [0.052, 0.52, 4.9, null], "600 K": [0.05, 0.5, 4.8, null], "900 K": [0.048, 0.48, 4.7, null]}, "conductivity_over_relaxation_time_by_axis_1e18_per_ohm_m_s": {"best conducting": {"300 K": [0.054, 0.54, 5.2, null], "600 K": [0.053, 0.52, 5.1, null], "900 K": [0.051, 0.51, 4.9, null]}, "second": {"300 K": [0.052, 0.51, 4.9, null], "600 K": [0.05, 0.5, 4.8, null], "900 K": [0.048, 0.48, 4.6, null]}, "third": {"300 K": [0.049, 0.49, 4.7, null], "600 K": [0.048, 0.48, 4.6, null], "900 K": [0.046, 0.46, 4.5, null]}}, "fermi_level_above_the_conduction_band_bottom_eV": {"300 K": [-0.06, 0.01, 0.14, null], "600 K": [-0.17, -0.05, 0.12, null], "900 K": [-0.31, -0.13, 0.1, null]}, "conductivity_mass_in_electron_masses": {"300 K": [0.54, 0.55, 0.57, null], "600 K": [0.56, 0.57, 0.59, null], "900 K": [0.58, 0.59, 0.6, null]}, "seebeck_mass_in_electron_masses": {"300 K": [0.53, 0.53, 0.54, null], "600 K": [0.54, 0.54, 0.55, null], "900 K": [0.54, 0.55, 0.55, null]}, "highest_power_factor_over_relaxation_time_1e10_W_per_m_K2_s": {"300 K": 3.0, "600 K": 8.3, "900 K": 15}, "doping_at_that_power_factor_per_cm3": {"300 K": 4e+19, "600 K": 1e+20, "900 K": 2e+20}, "seebeck_coefficient_at_that_power_factor_microvolt_per_K": {"300 K": -129, "600 K": -132, "900 K": -137}, "gap_of_these_bands_eV": 6.22}, "structure": {"cell": {"a": 6.63, "b": 6.913, "c": 7.003, "alpha": 75.92, "beta": 83.64, "gamma": 88.43}, "sites": [["Ca", "1a", 0, 0, 0], ["Ca", "1a", 0.1229, 0.4108, 0.5453], ["Ca", "1a", 0.395, 0.8995, 0.6055], ["Ca", "1a", 0.7236, 0.5485, 0.939], ["H", "1a", 0.3056, 0.2559, 0.218], ["H", "1a", 0.5622, 0.7005, 0.2961], ["H", "1a", 0.6759, 0.2366, 0.8138], ["H", "1a", 0.8261, 0.1736, 0.3173], ["P", "1a", 0.1833, 0.5012, 0.986], ["P", "1a", 0.5034, 0.9983, 0.0608], ["P", "1a", 0.6124, 0.4059, 0.4768], ["P", "1a", 0.9389, 0.9171, 0.5476], ["O", "1a", 0.0389, 0.6697, 0.0111], ["O", "1a", 0.0494, 0.0586, 0.6408], ["O", "1a", 0.0682, 0.3559, 0.9012], ["O", "1a", 0.0823, 0.7486, 0.5205], ["O", "1a", 0.2293, 0.3877, 0.2053], ["O", "1a", 0.3497, 0.9857, 0.9214], ["O", "1a", 0.3826, 0.5702, 0.8622], ["O", "1a", 0.4075, 0.0442, 0.252], ["O", "1a", 0.444, 0.2551, 0.5583], ["O", "1a", 0.5018, 0.6173, 0.4319], ["O", "1a", 0.6444, 0.816, 0.1], ["O", "1a", 0.6621, 0.177, 0.9615], ["O", "1a", 0.7299, 0.3813, 0.2838], ["O", "1a", 0.7374, 0.8486, 0.6676], ["O", "1a", 0.7601, 0.4045, 0.6313], ["O", "1a", 0.8982, 0.0382, 0.3293]], "relaxed_in": "r²SCAN", "starting_structure": "a calculated one from the Materials Project"}, "ground_state": {"method": "r²SCAN", "program": "dft", "energy_above_hull_meV_per_atom": 0, "magnetic_order": "none"}, "notes_on_the_results": {"notes": ["The bands have a gap of 6.22 eV, against a gap of 6.22 eV without spin–orbit coupling.", "Within 0.3 eV of their bottom, the conduction bands have minima at Γ (one valley).", "A null Seebeck coefficient at one doping is where the Fermi level would lie over 0.5 eV beyond the gap, which wasn't calculated.", "The remaining notes are on the crystal's structure and ground state.", "Learned potentials relaxed some other structures of this formula and put them higher, and DFT didn't calculate them, so one may still be lower."]}, "run_times": {"this_property": ["r²SCAN+SOC single point with band energies, 3 runs (28 atoms, 36 k-points): from 39 s (bands at 7 k-points) to 1.8 min (bands at 81 k-points) on 16 vCPUs (AMD EPYC), summing to 4.0 min.", "BoltzTraP2, band interpolation and Boltzmann transport (28 atoms, 28 bands, 131 irreducible k-points): 8 s on 4 vCPUs (AMD EPYC).", "BoltzTraP2, band interpolation and search for valleys (28 atoms, 28 bands, 131 irreducible k-points): 4 s on 4 vCPUs (AMD EPYC).", "Together these used 65 vCPU-minutes."]}}